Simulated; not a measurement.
{"material": "amorphous Ta₅₀Hf₃₅Nb₁₅ oxide", "family": "amorphous high-κ oxides", "design": {"base": "Ta", "second": "Nb", "second_percent": 15, "third": "Hf", "third_percent": 35, "fourth": null, "fourth_percent": 0, "nitrogen": 0}, "nominal_atomic_percent": {"Hf": 10.53, "Nb": 4.51, "O": 69.92, "Ta": 15.04}, "method": "One cell of this glass, which learned potentials quenched from the melt and DFT then relaxed. One cell's values scatter about the glass's. Springs kept the hot anions from pairing. So fast a quench leaves more disorder than a real glass has, and the composition may really crystallise or unmix. VASP then calculated the cells in r²SCAN+rVV10 at one k-point, without spin. A cell counts as relaxed if no force is over 0.15 eV/Å. A learned potential proposes how the ions follow a strain or a field, and directions in which it slides are pinned. That can leave one cell's modulus a fifth too high. The moduli are Voigt's averages, an upper bound. Neighbours are counted within 1.32 times the cation's usual distance to its three nearest anions, and their means are over the cations. The mean bond length averages each kind of bond's median. The formation energy is from the elements' crystals and molecules, whose runs had their own cutoff and k-meshes, with no correction. The electrons' responses are plain r²SCAN's. The spectrum is of independent electrons on a finer mesh, with the empty bands raised by HSE06's shift. Tauc's line is fitted where α is 30,000 to 200,000 per cm, and no gap is given where it ends well below the cells' lowest transitions. The index is at 633 nm, from ε∞ in a finite field, with that spectrum's dispersion.", "check_against_measurements": {"summary": "Against measurements on dense films and bulk glasses of oxides and oxynitrides, this method's mean error, and its root-mean-square error in a change, were: density 1% low and 5% (45 cases); Young's modulus 18% low and 21% (29 cases); index 1% high and 3% (34 cases); dielectric constant κ 3% low and 37% (76 cases); Tauc gap 13% low and 23% (31 cases, and 1 with no value). Over amorphous materials of all sorts, they were 1% high and 2% for 50 bond lengths, and 1% high and 13% for 53 coordination numbers. No formation energy or thermal conductivity was compared.", "properties": {"density": {"bar": "met", "least_change_taken_as_resolved": "12%"}, "Young's modulus": {"bar": "missed, with an error in a change of 21% (23% among films), against a bar of 11% and 64% for predicting no change", "least_change_taken_as_resolved": "26%"}, "refractive index": {"bar": "missed, with an error in a change of 4.1% among films, against a bar of 3.5% and 19% for predicting no change", "least_change_taken_as_resolved": "7%"}, "dielectric constant κ": {"bar": "missed, with an error in a change of 37% (45% among films), against a bar of 15% and 90% for predicting no change", "least_change_taken_as_resolved": "57%"}, "Tauc gap": {"bar": "missed, with an error in a change of 23%, against a bar of 9% and 39% for predicting no change", "least_change_taken_as_resolved": "26%"}, "mean bond length": {"bar": "missed, with an error in a change of 2.7% among films, against a bar of 2% and 22% for predicting no change", "least_change_taken_as_resolved": "4%"}, "mean coordination number": {"bar": "missed, with an error in a change of 13% (15% among films), against a bar of 10% and 69% for predicting no change", "least_change_taken_as_resolved": "17%"}}}, "atoms_in_the_cell": {"Hf": 10, "Nb": 5, "O": 70, "Ta": 15}, "density_g_per_cm3": 7.618, "youngs_modulus_gpa": 121.457, "mean_coordination": 5.933, "mean_bond_length_angstrom": 2.011, "formation_energy_ev_per_atom": -3.205, "bulk_modulus_gpa": 92.214, "shear_modulus_gpa": 47.426, "failures": [], "structure_from_the_learned_potential": {"cubic_cell_side_angstrom": 11.06, "positions_angstrom": {"Hf": [[3.112, 5.614, 6.101], [8.952, 7.22, 4.091], [10.632, 2.999, 1.693], [0.782, 5.252, 3.841], [9.318, 8.869, 7.652], [6.414, 9.926, 3.337], [3.356, 0.032, 2.017], [3.82, 2.583, 10.683], [3.411, 7.48, 2.65], [10.828, 9.913, 2.132]], "Nb": [[5.832, 6.273, 4.315], [0.603, 3.531, 9.272], [3.26, 0.624, 8.183], [7.413, 4.29, 2.255], [5.384, 9.921, 10.64]], "O": [[5.484, 1.362, 10.75], [4.428, 10.372, 8.994], [7.39, 6.504, 5.477], [1.091, 6.263, 10.624], [0.176, 7.932, 7.702], [8.598, 3.252, 3.539], [10.133, 7.801, 2.493], [5.56, 10.267, 1.513], [5.434, 6.273, 8.902], [9.121, 10.854, 8.194], [8.112, 5.964, 8.699], [1.57, 6.711, 2.515], [3.732, 6.123, 4.132], [0.593, 5.151, 8.317], [9.32, 8.72, 9.618], [0.764, 3.182, 3.335], [2.404, 3.53, 9.507], [2.013, 8.528, 9.63], [8.676, 1.271, 6.016], [7.587, 5.999, 3.084], [0.555, 2.841, 0.085], [4.347, 2.215, 8.567], [7.446, 8.166, 7.483], [1.637, 4.262, 5.477], [3.437, 9.853, 0.386], [4.46, 4.469, 10.952], [5.356, 9.512, 4.997], [7.976, 8.897, 3.686], [4.047, 3.984, 6.672], [5.799, 8.181, 10.619], [2.471, 9.338, 6.0], [6.651, 4.406, 7.105], [5.726, 4.492, 3.604], [10.973, 5.023, 1.888], [6.824, 1.726, 7.96], [3.941, 6.915, 0.858], [2.411, 0.626, 4.157], [4.833, 0.55, 3.597], [9.806, 4.027, 9.726], [1.676, 10.747, 8.505], [6.294, 2.815, 1.975], [9.808, 8.075, 5.715], [9.037, 10.022, 1.172], [1.426, 6.882, 5.256], [5.074, 6.482, 6.173], [2.832, 6.578, 7.808], [10.87, 10.214, 6.54], [5.853, 2.397, 5.17], [4.289, 0.433, 6.518], [10.979, 2.138, 8.144], [3.296, 9.396, 3.239], [1.426, 10.983, 1.482], [3.381, 3.062, 4.092], [10.945, 10.85, 10.441], [8.799, 3.841, 1.059], [0.658, 8.712, 0.737], [8.776, 1.353, 10.48], [10.166, 1.054, 2.631], [6.836, 5.565, 0.603], [10.91, 1.595, 5.199], [7.098, 10.59, 10.039], [7.11, 3.599, 9.98], [2.124, 1.723, 6.691], [2.7, 0.924, 10.265], [10.102, 5.595, 4.431], [5.508, 7.663, 3.117], [0.441, 9.439, 3.995], [9.468, 6.41, 0.153], [7.597, 0.524, 3.593], [3.769, 2.013, 1.673]], "Ta": [[5.228, 6.141, 10.795], [9.023, 1.537, 4.112], [8.456, 5.056, 10.296], [10.229, 0.853, 7.003], [0.038, 6.804, 1.065], [1.724, 2.286, 4.977], [1.338, 6.935, 8.818], [6.697, 6.431, 7.431], [5.575, 2.924, 6.961], [4.977, 2.492, 3.423], [7.068, 1.746, 9.8], [9.088, 10.428, 10.43], [3.725, 10.41, 5.088], [1.688, 10.207, 10.46], [0.689, 8.599, 5.62]]}}, "structure_relaxed_by_dft": {"cubic_cell_side_angstrom": 10.986, "positions_angstrom": {"Hf": [[3.142, 5.551, 6.062], [8.918, 7.156, 4.048], [10.802, 2.962, 1.427], [0.856, 5.217, 3.763], [9.369, 8.894, 7.546], [6.381, 9.841, 3.298], [3.365, 0.048, 1.989], [3.438, 2.659, 10.575], [3.422, 7.472, 2.633], [10.645, 9.973, 2.029]], "Nb": [[5.807, 6.24, 4.31], [0.631, 3.762, 9.186], [3.029, 0.574, 8.097], [7.422, 4.218, 2.427], [5.202, 9.841, 10.492]], "O": [[5.204, 1.289, 10.667], [4.189, 10.227, 8.809], [7.42, 6.312, 5.44], [1.122, 6.209, 10.516], [0.27, 8.003, 7.593], [8.304, 3.287, 3.864], [10.031, 7.762, 2.432], [5.492, 10.132, 1.442], [5.54, 6.143, 8.814], [9.342, 10.86, 8.227], [8.273, 5.576, 8.632], [1.566, 6.743, 2.486], [3.712, 6.101, 4.099], [0.266, 5.317, 8.256], [9.353, 8.676, 9.525], [0.835, 3.128, 3.222], [2.434, 3.75, 9.071], [1.996, 8.533, 9.554], [8.804, 1.204, 6.054], [7.485, 6.036, 3.02], [1.322, 2.961, 0.146], [4.103, 2.109, 8.517], [7.603, 7.907, 7.477], [1.584, 4.221, 5.472], [3.329, 9.778, 0.358], [4.462, 4.37, 10.786], [5.382, 9.569, 5.055], [7.928, 8.838, 3.782], [3.956, 3.841, 6.573], [5.609, 8.1, 10.448], [2.479, 9.408, 6.024], [6.566, 4.189, 7.045], [5.652, 4.478, 3.611], [0.062, 4.956, 1.786], [6.626, 1.578, 7.956], [4.015, 6.749, 0.929], [2.442, 0.693, 4.072], [4.838, 0.545, 3.509], [10.049, 3.799, 10.376], [1.274, 10.759, 8.515], [6.236, 2.841, 1.909], [9.838, 7.971, 5.639], [8.79, 9.864, 1.164], [1.492, 6.84, 5.2], [5.114, 6.357, 6.163], [2.838, 6.449, 7.803], [10.8, 10.153, 6.321], [5.808, 2.332, 5.052], [4.165, 0.734, 6.41], [10.804, 2.395, 8.175], [3.317, 9.379, 3.269], [1.43, 10.956, 1.517], [3.346, 3.165, 4.037], [10.738, 10.889, 10.758], [8.801, 3.727, 1.32], [0.617, 8.687, 0.696], [8.546, 1.304, 10.527], [10.052, 1.16, 2.544], [6.893, 5.502, 0.551], [10.835, 1.696, 5.058], [6.948, 10.469, 9.876], [7.124, 3.51, 9.959], [1.673, 1.439, 6.626], [2.574, 0.866, 10.12], [10.074, 5.507, 4.276], [5.469, 7.711, 3.18], [0.468, 9.395, 3.836], [9.416, 6.354, 0.156], [7.576, 0.484, 3.603], [3.689, 2.04, 1.68]], "Ta": [[5.272, 6.034, 10.699], [8.954, 1.556, 4.161], [8.482, 4.879, 10.346], [10.509, 0.923, 6.98], [0.055, 6.793, 1.057], [1.703, 2.323, 4.849], [1.35, 6.962, 8.743], [6.836, 6.168, 7.395], [5.439, 2.709, 6.855], [4.907, 2.503, 3.31], [6.838, 1.669, 9.804], [8.919, 10.345, 10.349], [3.743, 10.433, 5.056], [1.533, 10.166, 10.437], [0.735, 8.588, 5.482]]}}, "run_times": ["melt and quench on the learned potential PET-MAD-S 1.6 (with VASP's single points, to correct its pressure), 6 runs (100 to 103 atoms): 8,158 to 10,498 s each on 4 vCPUs (AMD EPYC).", "r²SCAN+rVV10 relaxation in VASP, 6 runs (100 to 103 atoms): 581 to 3,991 s each on 16 vCPUs (AMD EPYC, Intel Xeon).", "r²SCAN response to a field in VASP, 4 runs (100 to 103 atoms): 1,042 to 2,178 s each on 16 vCPUs (AMD EPYC, Intel Xeon).", "r²SCAN+rVV10 force constants in VASP, 4 runs (100 to 103 atoms): 520 to 945 s each on 16 vCPUs (AMD EPYC, Intel Xeon).", "r²SCAN+rVV10 elastic constants in VASP, 6 runs (100 to 103 atoms): 823 to 2,388 s each on 16 vCPUs (AMD EPYC).", "HSE06 levels in VASP, 4 runs (100 to 103 atoms): 221 to 449 s each on 16 vCPUs (AMD EPYC).", "r²SCAN optical spectrum in VASP, 4 runs (100 to 103 atoms): 493 to 650 s each on 16 vCPUs (AMD EPYC, Intel Xeon)."]}